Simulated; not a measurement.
{"formula": "K3ScCl6", "space_group": "R-3", "property": "Bader charges", "method": {"name": "r²SCAN+rVV10, with Bader's analysis of the density", "program": "our DFT code", "known_error": "In our tests on over 100 crystals, our DFT code's and VASP's mean charges of an element differed by 0.01 e in the median, and by about 0.3 e at most, in perchlorates, where our DFT code's match a calculation with all the electrons."}, "notes": ["A Bader charge is not an oxidation state: in a salt it's usually smaller, and in an alloy it also counts how the atoms share the space.", "Our own script averages the atoms' charges, and gives any maximum of the density on a bond between two like atoms of a non-metal or metalloid to those atoms.", "The remaining notes are on the crystal's structure and ground state.", "The gap of a halide in r²SCAN+rVV10 is typically 25 to 35% too narrow, by our tests."], "caution": "The crystal's structure or ground state is in some doubt; see the notes after the results.", "values": {"mean_charges_e": {"K": 0.87, "Sc": 2.03, "Cl": -0.77}, "mean_basin_volumes_Å3": {"K": 21.5, "Sc": 9.6, "Cl": 35.4}}, "structure": {"cell": {"a": 12.211, "c": 14.44}, "sites": [["K", "18f", 0.0493, 0.2737, 0.2013], ["Sc", "3a", 0, 0, 0], ["Sc", "3b", 0, 0, 0.5], ["Cl", "18f", 0.0168, 0.1766, 0.4018], ["Cl", "18f", 0.0319, 0.1808, 0.9005]], "relaxed_in": "r²SCAN+rVV10", "starting_structure": "a calculated one from the Alexandria database"}, "ground_state": {"method": "r²SCAN+rVV10", "program": "our DFT code", "energy_above_hull_meV_per_atom": 34, "magnetic_order": "none"}, "notes_on_the_results": {"notes": ["The basins leave out 8% of the cell, where the density is under 0.001 electrons per bohr³.", "The remaining notes are on the crystal's structure and ground state.", "The crystal lies 34 meV per atom above another structure of this formula, one from the Materials Project in space group P2_1/c."]}, "run_times": {"this_property": ["Our DFT code, r²SCAN+rVV10 single point with Bader charges (20 atoms, 81 k-points): 17 s on 16 vCPUs (Intel Xeon)."]}}